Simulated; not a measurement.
{"formula": "MgCuAgAl", "space_group": "F-43m", "property": "relaxed structure and formation energy", "method": {"name": "r²SCAN", "program": "dft", "known_error": "On alloys and other crystals with few anions or none in our tests, it missed measured formation enthalpies by 0.05 eV per atom and volumes by 1.5% on average. Its competing phases and elements may have used any of our builds. Put on one zero, their energies agreed within 0.13 meV per atom in nine of ten, but about one magnetic run in fifty ended in another state."}, "notes": ["A learned potential took the relaxation's first steps, and DFT finished it. No distortion of lower symmetry was looked for, except any that an order of spins or orbitals brings, so the crystal may be unstable against one.", "The hull is built from a list of measured and predicted phases of these elements, in the same method. Most of those were relaxed by a learned potential and then loosely by DFT, which in a few left the potential's cell as it was.", "In our tests the cohesive energies of 22 transition metals missed by 0.4 eV per atom on average, and a compound carries its elements' errors in proportion.", "The states at the Fermi level are averaged over about 0.1 eV.", "The formation energy is relative to hcp Mg, fcc Cu, fcc Ag and fcc Al.", "Our list of phases has no other structure of this formula, so none was compared."], "structure": {"cell": {"a": 6.266}, "sites": [["Mg", "4a", 0, 0, 0], ["Cu", "4c", 0.25, 0.25, 0.25], ["Ag", "4d", 0.75, 0.75, 0.75], ["Al", "4b", 0.5, 0.5, 0.5]], "relaxed_in": "r²SCAN", "before_relaxation": {"source": "a calculated one from the Open Quantum Materials Database", "space_group": "F-43m", "cell": {"a": 6.314}, "sites": [["Mg", "4a", 0, 0, 0], ["Cu", "4c", 0.25, 0.25, 0.25], ["Ag", "4d", 0.75, 0.75, 0.75], ["Al", "4b", 0.5, 0.5, 0.5]]}}, "values": {"formation_energy_eV_per_atom": -0.14, "energy_above_hull_meV_per_atom": 84, "cohesive_energy_eV_per_atom": 3.16, "band_gap_eV": 0.0, "states_at_fermi_level_per_eV_per_atom": 0.2, "unenhanced_sommerfeld_coefficient_mJ_per_K2_per_mol_of_atoms": 0.47, "density_g_per_cm3": 6.01, "volume_Å3_per_atom": 15.38, "magnetic_order": "none", "dimensions_of_bonding": 3, "is_polar": false, "nearest_neighbours_Å": {"Cu–Al": 2.71, "Mg–Ag": 2.71, "Mg–Cu": 2.71}, "neighbours": {"Mg": "4 Cu at 2.71 Å, 4 Ag at 2.71 Å and 6 Al at 3.13 Å", "Cu": "4 Al at 2.71 Å, 4 Mg at 2.71 Å and 6 Ag at 3.13 Å", "Ag": "4 Mg at 2.71 Å, 4 Al at 2.71 Å and 6 Cu at 3.13 Å", "Al": "4 Cu at 2.71 Å, 4 Ag at 2.71 Å and 6 Mg at 3.13 Å"}, "lowest_mixture_of_other_formulas": [{"formula": "MgAg", "space_group": "Pm-3m", "share_of_atoms": 0.5, "formation_energy_eV_per_atom": -0.211, "structure_is_from": "the Materials Project"}, {"formula": "CuAl", "space_group": "C2/m", "share_of_atoms": 0.5, "formation_energy_eV_per_atom": -0.238, "structure_is_from": "the Materials Project"}], "energy_above_that_mixture_meV_per_atom": 84}, "notes_on_the_results": {"notes": ["No lower state came from starting with parallel spins."]}, "run_times": {"relaxation_and_ground_state": ["The learned potential PET-MAD, first guess at the structure, which DFT may not use (4 atoms): 14 s on 4 vCPUs (AMD EPYC).", "r²SCAN single point, 4 runs (4 atoms): from 6 s to 8 s (both of those: 8×8×8 k-mesh, spin-polarised, light settings) on 4 vCPUs (Intel Xeon), summing to 27 s.", "r²SCAN relaxation, 2 runs (4 atoms, 4 steps): 8 s (9×9×9 k-mesh) and 20 s (15×15×15 k-mesh) on 4 vCPUs (Intel Xeon).", "r²SCAN single point with band energies (4 atoms, 9×9×9 k-mesh, bands at 132 k-points): 8 s on 4 vCPUs (Intel Xeon).", "Together these used 5.1 vCPU-minutes."]}}